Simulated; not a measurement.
{"formula": "Li2AcPuSe4", "space_group": "P2/m", "property": "relaxed structure and formation energy", "method": {"name": "r²SCAN+rVV10", "program": "dft", "known_error": "On compounds of Pa to Cm in our tests, with or without rVV10, it missed over 50 measured formation enthalpies by 0.07 to 0.08 eV per atom and 147 volumes by 2.2% on average."}, "notes": ["A learned potential took the relaxation's first steps, and DFT finished it. No distortion of lower symmetry was looked for, except any that an order of spins or orbitals brings, so the crystal may be unstable against one.", "The values with spin–orbit coupling rest on a further run, with no atom moved and the spins started along c. All the others leave it out. With Pa to Cm we haven't tested the coupling's effect on the formation energy against measurement, and it can differ much between functionals and between programs.", "The hull is built from a list of measured and predicted phases of these elements, in the same method. Most of those were relaxed by a learned potential and then loosely by DFT, which in a few left the potential's cell as it was.", "In our tests the cohesive energies of Th to Cm missed by up to 1 eV per atom.", "The density takes Pu's mass number as 244.", "A label such as Li1 counts that element's sites, in the structure's order.", "The formation energy is relative to bcc Li, fcc Ac, distorted δ-Pu (not its usual form, antiferromagnetic in r²SCAN+rVV10, unlike the real metal) and trigonal Se.", "Our list of phases has no other structure of this formula, so none was compared.", "A partly filled 5f shell has several states in r²SCAN, and a calculation can end in one that is up to 0.1 eV per atom above the lowest, with another gap and another ranking of the magnetic orders.", "The moments on plutonium are the spins alone, without the orbital moment, which opposes the spin and is usually as large or larger. The real moments on plutonium, and their order, may be quite different, or they may vanish. With five 5f electrons plutonium's real moment is about 1 μB at most, and with six it is zero, so a larger spin here doesn't mean a larger real moment.", "Actinium and plutonium have no stable isotopes, so this crystal is radioactive.", "r²SCAN+rVV10 can choose the wrong magnetic order, or give one to a crystal that really has none."], "caution": "Some of these results are doubtful; see the notes after them.", "values": {"formation_energy_eV_per_atom": -1.819, "energy_above_hull_meV_per_atom": 61, "cohesive_energy_eV_per_atom": 4.52, "band_gap_eV": 0.75, "gap_is_direct": false, "least_direct_gap_eV": 0.8, "density_g_per_cm3": 6.44, "volume_Å3_per_atom": 25.82, "magnetic_order": "ferrimagnetic", "kind_of_order_is_decided_in_this_method": true, "net_moment_μB_per_formula_unit": 0.0, "formation_energy_with_spin_orbit_eV_per_atom": -1.809, "band_gap_with_spin_orbit_eV": 0.77, "dimensions_of_bonding": 3, "is_polar": false, "nearest_neighbours_Å": {"Li–Se": 2.85, "Pu–Se": 2.94, "Ac–Se": 3.06}, "neighbours": {"Li1": "6 Se (4 at 2.97 and 2 at 2.99 Å) [LiSe₆ octahedron, angles 83 to 97°]", "Li2": "6 Se (2 at 2.85 and 4 at 2.87 Å) [LiSe₆ octahedron, angles 83 to 97°]", "Ac": "6 Se (4 at 3.06 and 2 at 3.07 Å) [AcSe₆ octahedron, angles 87 to 93°]", "Pu": "6 Se (2 at 2.94 and 4 at 2.95 Å) [PuSe₆ octahedron, angles 87 to 93°]", "Se1": "3 Li (2 at 2.87 and 1 at 2.99 Å), 1 Pu at 2.94 Å and 2 Ac at 3.06 Å", "Se2": "3 Li (1 at 2.85 and 2 at 2.97 Å), 2 Pu at 2.95 Å and 1 Ac at 3.07 Å"}, "lowest_mixture_of_other_formulas": [{"formula": "Li2Se", "space_group": "Fm-3m", "share_of_atoms": 0.375, "formation_energy_eV_per_atom": -1.42, "structure_is_from": "the Materials Project"}, {"formula": "Ac2Se3", "space_group": "Pnma", "share_of_atoms": 0.312, "formation_energy_eV_per_atom": -2.384, "structure_is_by_analogy": true}, {"formula": "Pu2Se3", "space_group": "Pnma", "share_of_atoms": 0.312, "formation_energy_eV_per_atom": -1.929, "structure_is_from": "the Materials Project"}], "energy_above_that_mixture_meV_per_atom": 61}, "structure": {"cell": {"a": 6.924, "b": 4.295, "c": 7.437, "beta": 110.96}, "sites": [["Li", "1a", 0, 0, 0], ["Li", "1f", 0, 0.5, 0.5], ["Ac", "1e", 0.5, 0.5, 0], ["Pu", "1g", 0.5, 0, 0.5], ["Se", "2m", 0.2342, 0, 0.7317], ["Se", "2n", 0.2412, 0.5, 0.2601]], "relaxed_in": "r²SCAN+rVV10", "before_relaxation": {"source": "a calculated one from the Alexandria database", "space_group": "P2/m", "cell": {"a": 6.977, "b": 4.294, "c": 7.46, "beta": 111.1}, "sites": [["Li", "1a", 0, 0, 0], ["Li", "1f", 0, 0.5, 0.5], ["Ac", "1e", 0.5, 0.5, 0], ["Pu", "1g", 0.5, 0, 0.5], ["Se", "2m", 0.2342, 0, 0.7302], ["Se", "2n", 0.2445, 0.5, 0.2624]]}}, "notes_on_the_results": {"notes": ["Through its 6 Se, Li1 shares edges with 6 Li, 4 Ac and 2 Pu, and corners with 6 Pu. Through its 6 Se, Li2 shares edges with 6 Li, 2 Ac and 4 Pu, and corners with 6 Ac. Through its 6 Se, Ac shares edges with 6 Li, 2 Ac and 4 Pu, and corners with 6 Li. Through its 6 Se, Pu shares edges with 6 Li, 4 Ac and 2 Pu, and corners with 6 Li.", "Its opposed Pu moments are equal, as in an antiferromagnet, and it counts as ferrimagnetic only because the cell that was calculated lacks the symmetry that relates their sites in the structure that is given.", "In its magnetic order, a distortion shifts atoms by up to 0.01 Å, which is averaged out in the structure that is given.", "The band gap runs from the top of the valence bands in the spin of the positive moments to the bottom of the conduction bands in the other. Its gap is called direct or indirect in the zone of the magnetic cell, which is twice as large as the crystal's primitive cell and folds its bands. r²SCAN puts the filled 5f levels of plutonium too high and the empty ones too low, so the real gap may be much wider than r²SCAN's."]}, "run_times": {"relaxation_and_ground_state": ["The learned potential PET-OMat, first guess at the structure, which DFT may not use (8 atoms): 8 s on 4 vCPUs (AMD EPYC).", "r²SCAN+rVV10 single point, 8 runs (8 atoms, spin-polarised): from 22 s (54 k-points, light settings) to 72 s (72 k-points, light settings) on 4 vCPUs, summing to 6.3 min.", "r²SCAN+rVV10 single point, 8 runs (spin-polarised): from 23 s (16 atoms, 30 k-points, light settings) to 87 s (16 atoms, 36 k-points, light settings) on 16 vCPUs, summing to 5.4 min.", "r²SCAN+rVV10 relaxation, 5 runs (spin-polarised): from 69 s (8 atoms, 200 k-points, 2 steps) to 8.3 min (16 atoms, 100 k-points, 6 steps) on 16 vCPUs, summing to 18 min.", "r²SCAN+rVV10 single point with band energies, 3 runs (16 atoms, spin-polarised): from 73 s (30 k-points, bands at 14 k-points) to 3.5 min (100 k-points, bands at 126 k-points) on 16 vCPUs, summing to 6.7 min.", "r²SCAN+rVV10+SOC single point with band energies (16 atoms, 30 k-points, bands at 14 k-points): 12 min on 16 vCPUs (Intel Xeon).", "Together these used 12 vCPU-hours."]}}